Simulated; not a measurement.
{"title": "On NiCl₂(10-14), one Ni atom takes 2 N₂H₄", "sort": "ligand addition", "process": "A model of a step in thermal atomic layer etching. Materials and reagents are varied systematically, so this pair needn't be a known or workable etch.", "surface": "NiCl₂(10-14). The reacting atom is one of the top Ni atoms, chosen for its low coordination. It starts with 5 Cl as neighbours, of which no Cl is terminal.", "notation": "Each energy is that of its equation's right side less the left, so it's negative where energy is released. What isn't in square brackets is a gas.", "series": [{"series": "On chlorides, heavier halides and chlorinated surfaces, a metal atom takes 2 N₂H₄", "what_changes": "the surface", "here": "NiCl₂(10-14)"}, {"series": "On the (10-14) face of a dichloride of the CdCl₂ type, a metal atom takes 2 N₂H₄", "what_changes": "the compound", "here": "NiCl₂"}, {"series": "On NiCl₂(10-14), one Ni atom takes 2 of a neutral base", "what_changes": "the ligand", "here": "N₂H₄"}, {"series": "On NiCl₂(10-14), one Ni atom takes one N₂H₄ after another", "what_changes": "their number", "here": 2}], "method": {"slab": "The slab was cut from the crystal, at r²SCAN+rVV10's lattice, as a stoichiometric and nonpolar one whose ending the learned potential PET-MAD chose. Both its sides were relaxed in r²SCAN+rVV10 before its lowest atoms were held. Its ions start in high spin, all parallel. The searches for lower electronic states keep that order, and no Hubbard U is used. For this record DFT relaxed all but the 18 held atoms of the slab's 72 (Ni₂₄Cl₄₈), in a periodic cell of 12.48 by 12.48 Å at 112° (1.44 nm²) that is 27.5 Å high.", "dft": "Plane-wave PAW DFT in our DFT code, with a cutoff of 570 eV (around which the plane waves fade out), the Γ point alone, Gaussian smearing of 0.02 eV and a dipole correction. Each gas is one molecule in a box, at the same cutoff. Structures were converged on r²SCAN+rVV10's own forces, to 0.03 eV/Å unless a doubt says otherwise, by our optimiser, in which a learned potential only chooses the next point. Each energy is then a single point with a search for lower electronic states, magnetic ones included. The values in HSE06-D3(BJ), rev-vdW-DF2, RPBE and ωB97M-V are such single points on r²SCAN+rVV10's structures, and not those methods' own minima or saddles. RPBE has no dispersion term, so can put a state that dispersion binds, as it does a large adsorbed molecule, far too high.", "search": "Each changed surface was searched with the potential PET-MAD-S 1.6, learned from r²SCAN without spin, with D3(BJ) added, in 144 to 480 relaxations from random starts, short hot dynamics, ligands placed anew and hops of anions. That potential was shown Mg in place of Ni, and Zn for the reacting atom. The lowest forms were then annealed and ranked again by a second learned potential, for further starts. Only forms in which every ligand is whole and bonded to the reacting atom, and no other metal atom has moved by over 1.6 Å, were counted. Those counts include a deeper search, from new starts and with more moves of anions, for the surface with 2 N₂H₄ on its Ni atom and the surface without its Ni atom and 2 Cl. The vacancy was also searched without the limit on moves, which gained 0.1 eV at most. More starts were then made from these states' forms and their relatives' (with other ligands, or more or fewer, on this slab or a like one), and most were first relaxed and ranked with a second learned potential. Such a start led DFT to the given form of [the surface with 1 N₂H₄ on its Ni atom]. This record's counts and times leave out that ranking, and the starts that weren't kept. Molecules' shapes and spins were searched with the learned potential OrbMol-v2. DFT relaxed the lowest one or few of each, and its own lowest is given. A lower form may exist.", "crystal": "The bulk crystal is NiCl₂ in the space group R-3m, relaxed in r²SCAN+rVV10, with a 7×7×7 mesh of k-points. It starts as a ferromagnet, and its largest moment in μB ends at 1.7 in HSE06-D3(BJ), 1.5 in RPBE, 1.4 in rev-vdW-DF2, 1.6 in r²SCAN+rVV10 and 1.7 in ωB97M-V."}, "known_errors": ["This sort of step hasn't been checked against measurements on surfaces.", "A search with twice the effort and another seed led DFT to a form of one of the changed surfaces over 0.1 eV lower in 11 of 46 repeated cases (by up to 1.33 eV). Those repeats were made without any deeper search. On halides, slabs with 1.5 to 2.1 times the atoms changed 12 cases' energies by 0.076 eV on average (2.1% of their mean size), and by at most 0.22. VASP, on the same structures and where it found the same total moments, changed 26 cases' energies by 0.035 eV on average (1.3% of their mean size), and by at most 0.18. A finer k-mesh changed 24 cases' energies by 0.007 eV on average (0.2% of their mean size), and by at most 0.08.", "With two or more ligands on the atom, one search alone can miss a far lower form. ", "Molecules and crystals passed our check of the changes between like cases, against measured or tabulated enthalpies, which include the vibrations that these energies lack. r²SCAN+rVV10's mean errors, with their shares of the enthalpies' mean size, were 0.17 eV (5%) for 19 sublimations of halides, 0.10 eV (9%) for 13 gaseous dimers and adducts, 0.31 eV (33%) for 9 gas reactions that each exchange two to four F for Cl (half of it from InF₃ alone) and 0.33 eV (35%) for 4 reactions that form gaseous acetylacetonates. In the first two groups its values mostly lie above the enthalpies. On r²SCAN+rVV10's structures the four shares were 4, 8, 50 and 52% in HSE06-D3(BJ); 11, 10, 39 and 46% in rev-vdW-DF2; 43, 42, 41 and 53% in RPBE; 4, 5, 35 and 24% in ωB97M-V.", "Energies are electronic ones, extrapolated to no smearing, with no zero-point, thermal or entropy terms and no spin–orbit coupling. They hold for this slab and coverage, and the slab's size wasn't varied for this case.", "These are differences between minima. No barrier was calculated, nor any decomposition of the ligands, and each gas is the one written molecule, though some would condense or form larger ones."], "values": [{"quantity": "energy to take up the last ligand", "definition": "[the surface with 1 N₂H₄ on its Ni atom] + N₂H₄ → [the surface with 2 N₂H₄ on its Ni atom]", "eV": {"r²SCAN+rVV10": -1.7, "HSE06-D3(BJ)": -1.57, "rev-vdW-DF2": -1.52}}, {"quantity": "energy for the atom to leave with its ligands", "definition": "[the surface with 2 N₂H₄ on its Ni atom] → [the surface without its Ni atom and 2 Cl] + NiCl₂(N₂H₄)₂", "eV": {"r²SCAN+rVV10": 3.72, "HSE06-D3(BJ)": 3.73, "rev-vdW-DF2": 2.6, "RPBE": 0.73, "ωB97M-V": 4.0}, "agreement": "The 4 methods with dispersion agree on the sign, and span 1.40 eV, or 38% of r²SCAN+rVV10's value. RPBE, without dispersion, has the same sign as r²SCAN+rVV10."}, {"quantity": "energy for the atom to leave as its plain halide", "definition": "[the starting surface] → [the surface without its Ni atom and 2 Cl] + NiCl₂", "eV": {"r²SCAN+rVV10": 3.42, "HSE06-D3(BJ)": 3.31, "rev-vdW-DF2": 2.75, "RPBE": 1.39, "ωB97M-V": 3.47}, "agreement": "The 4 methods with dispersion agree on the sign, and span 0.72 eV, or 21% of r²SCAN+rVV10's value. RPBE, without dispersion, has the same sign as r²SCAN+rVV10."}, {"quantity": "energy of the whole removal from this site", "definition": "[the starting surface] + 2 N₂H₄ → [the surface without its Ni atom and 2 Cl] + NiCl₂(N₂H₄)₂", "eV": {"r²SCAN+rVV10": 0.52, "HSE06-D3(BJ)": 0.83, "rev-vdW-DF2": -0.24, "RPBE": -0.68, "ωB97M-V": 0.94}, "agreement": "The 4 methods with dispersion disagree on the sign, and span 1.18 eV, at least twice the size of r²SCAN+rVV10's value. RPBE, without dispersion, has the opposite sign to r²SCAN+rVV10."}, {"quantity": "energy of the whole removal from the bulk crystal", "definition": "[one Ni atom's share of the bulk crystal] + 2 N₂H₄ → NiCl₂(N₂H₄)₂", "eV": {"r²SCAN+rVV10": -0.29, "HSE06-D3(BJ)": 0.08, "rev-vdW-DF2": -0.96, "RPBE": -1.18, "ωB97M-V": 0.09}, "agreement": "The 4 methods with dispersion disagree on the sign, and span 1.05 eV, at least twice the size of r²SCAN+rVV10's value. RPBE, without dispersion, has the same sign as r²SCAN+rVV10."}], "notes": ["With 1 N₂H₄, 1 of the surface's own Cl has gone to a new site, and that state's energy includes this, on which the methods can differ much.", "With 2 N₂H₄, 1 of the surface's own Cl has gone to a new site, and that state's energy includes this, on which the methods can differ much.", "For NiCl₂(N₂H₄)₂, a form whose total moment is 2 μB larger lies only 0.16 eV higher in r²SCAN+rVV10. The other methods didn't calculate it."], "states": {"about": "All of these are r²SCAN+rVV10's, unless a key names another method. An atom's number is its place in the cell, and a bonded neighbour is any atom within about 1.3 times the sum of the covalent radii. Atoms' moments are Hirshfeld's. A slab's gap and edges are those of the whole thin slab at its k-points, surface states and underside included, so they aren't the material's own. Where a molecule has no bound empty level, its LUMO is a state of its box. The dipole is the whole cell's, and is positive where its positive end is on top. Numbers differ from state to state. Positions are those of the reacting atom, its ligands and their bonded neighbours, or of the atoms around a vacancy, with the vacuum along +z.", "each": [{"state": "the starting surface", "formula": "Ni₂₄Cl₄₈", "bonded_neighbours_Å": {"Ni23": "Cl61 2.30, Cl66 2.30, Cl48 2.32, Cl58 2.41, Cl57 2.41"}, "bonds_that_tie_it_to_the_surface_Å": {"Ni23": [2.3, 2.3, 2.32, 2.41, 2.41]}, "bader_charges_e": {"Ni23": 1.11}, "moments_muB": {"cell": 48.0, "Ni23": 1.62, "sizes on the other Ni": "1.59 to 1.62"}, "gap_eV": {"r²SCAN+rVV10": 1.77, "HSE06-D3(BJ)": 3.66}, "band_edges_from_the_vacuum_eV": {"r²SCAN+rVV10": {"highest_filled": -6.74, "lowest_empty": -4.97}, "HSE06-D3(BJ)": {"highest_filled": -7.54, "lowest_empty": -3.88}}, "dipole_e_Å": 0.0, "positions_Å": "Ni23 9.66 1.98 13.49; Cl48 9.74 2.10 11.17; Cl57 9.17 4.34 13.56; Cl58 12.03 2.41 13.56; Cl61 10.26 -0.20 13.86; Cl66 7.41 1.73 13.87"}, {"state": "the surface with 1 N₂H₄ on its Ni atom", "formula": "Ni₂₄N₂H₄Cl₄₈", "other_starts_relaxed_by_dft_lie_higher_by_eV": [0.07, 0.07, 0.07, 0.11], "bonded_neighbours_Å": {"Ni23": "N73 2.03, Cl66 2.33, Cl48 2.35, Cl57 2.37, Cl58 2.38"}, "bonds_that_tie_it_to_the_surface_Å": {"Ni23": [2.33, 2.35, 2.37, 2.38]}, "ligands'_bonds_to_metal_atoms_Å": ["N₂H₄: N73–Ni23 2.03, N74–Ni24 2.06"], "rise_from_its_starting_place_Å": 0.12, "bader_charges_e": {"Ni23": 1.12, "N73": -0.77, "sum over the ligands": 0.21}, "moments_muB": {"cell": 48.0, "Ni23": 1.62, "sizes on the other Ni": "1.59 to 1.62"}, "gap_eV": {"r²SCAN+rVV10": 1.2, "HSE06-D3(BJ)": 3.0}, "dipole_e_Å": -0.35}, {"state": "the surface with 2 N₂H₄ on its Ni atom", "formula": "Ni₂₄N₄H₈Cl₄₈", "other_starts_relaxed_by_dft_lie_higher_by_eV": [0.05, 0.06, 0.57], "bonded_neighbours_Å": {"Ni23": "N73 2.06, N79 2.06, Cl66 2.38, Cl58 2.43, Cl57 2.43, Cl48 2.53"}, "bonds_that_tie_it_to_the_surface_Å": {"Ni23": [2.38, 2.43, 2.43, 2.53]}, "ligands'_bonds_to_metal_atoms_Å": ["N₂H₄: N73–Ni23 2.06", "N₂H₄: N79–Ni23 2.06, N80–Ni24 2.06"], "rise_from_its_starting_place_Å": 0.37, "bader_charges_e": {"Ni23": 1.14, "N73": -0.75, "N79": -0.74, "sum over the ligands": 0.35}, "moments_muB": {"cell": 48.0, "Ni23": 1.6, "sizes on the other Ni": "1.59 to 1.62"}, "gap_eV": {"r²SCAN+rVV10": 1.46, "HSE06-D3(BJ)": 3.33}, "band_edges_from_the_vacuum_eV": {"r²SCAN+rVV10": {"highest_filled": -6.16, "lowest_empty": -4.71}, "HSE06-D3(BJ)": {"highest_filled": -6.99, "lowest_empty": -3.67}}, "dipole_e_Å": 0.29, "positions_Å": "Ni23 9.60 2.13 13.86; Ni24 12.56 -0.02 13.72; Cl48 9.67 2.08 11.33; Cl57 9.12 4.50 13.58; Cl58 12.00 2.37 13.55; Cl66 7.23 1.90 14.01; N73 9.93 2.35 15.88; N74 9.03 1.56 16.67; H75 9.95 3.33 16.16; H76 10.86 1.94 16.01; H77 9.19 1.73 17.66; H78 8.08 1.85 16.44; N79 9.66 0.10 14.16; N80 10.62 -0.61 13.37; H81 9.94 -0.02 15.14; H82 8.73 -0.31 14.03; H83 10.55 -1.61 13.55; H84 10.38 -0.47 12.39"}, {"state": "N₂H₄", "formula": "N₂H₄", "other_starts_relaxed_by_dft_lie_higher_by_eV": [0.12], "bader_charges_e": {"N1": -0.69}}, {"state": "the surface without its Ni atom and 2 Cl", "formula": "Ni₂₃Cl₄₆", "other_starts_relaxed_by_dft_lie_higher_by_eV": [0.0, 1.11], "bonded_neighbours_Å": {"Cl47": "Ni19 2.32, Ni16 2.32", "Cl57": "Ni23 2.20, Ni19 2.41", "Cl56": "Ni22 2.20, Ni16 2.41", "Ni23": "Cl57 2.20, Cl59 2.24, Cl60 2.29, Cl58 2.30", "Ni22": "Cl56 2.20, Cl63 2.24, Cl54 2.29, Cl45 2.29", "Cl59": "Ni23 2.24, Ni17 2.34", "Ni21": "Cl52 2.36, Cl53 2.37, Cl55 2.38, Cl58 2.40, Cl33 2.40, Cl60 2.44", "Ni17": "Cl61 2.29, Cl33 2.32, Cl59 2.34, Cl48 2.39, Cl60 2.41"}, "moments_muB": {"cell": 46.0, "sizes on the other Ni": "1.59 to 1.64"}, "gap_eV": {"r²SCAN+rVV10": 1.41, "HSE06-D3(BJ)": 3.27}, "dipole_e_Å": 0.2, "positions_Å": "Ni17 15.47 -1.84 13.50; Ni21 15.00 0.59 11.11; Ni22 6.77 4.25 13.47; Ni23 12.85 0.17 13.47; Cl47 9.73 2.09 11.12; Cl56 8.97 4.28 13.61; Cl57 12.05 2.21 13.61; Cl59 13.18 -2.00 13.97"}, {"state": "NiCl₂(N₂H₄)₂", "formula": "NiN₄H₈Cl₂", "other_starts_relaxed_by_dft_lie_higher_by_eV": [0.16, 0.16], "bonded_neighbours_Å": {"Ni1": "N10 1.89, N4 1.89, Cl3 2.16, Cl2 2.16"}, "bader_charges_e": {"Ni1": 0.83, "Cl2": -0.64, "Cl3": -0.64, "N4": -0.7, "N10": -0.7}, "homo_lumo_gap_eV": {"r²SCAN+rVV10": 2.13, "HSE06-D3(BJ)": 4.49}, "positions_Å": "Ni1 8.93 8.17 8.95; Cl2 8.33 6.46 10.12; Cl3 9.58 9.77 7.66; N4 7.19 8.30 8.24; N5 6.95 7.46 7.08; H6 6.99 9.25 7.95; H7 6.50 8.03 8.93; H8 7.68 7.73 6.41; H9 7.20 6.52 7.39; N10 10.69 8.00 9.62; N11 11.54 7.10 8.85; H12 11.16 8.90 9.62; H13 10.68 7.64 10.57; H14 11.02 6.22 8.83; H15 11.50 7.46 7.90"}, {"state": "NiCl₂", "formula": "NiCl₂", "bonded_neighbours_Å": {"Ni1": "Cl3 2.04, Cl2 2.04"}, "bader_charges_e": {"Ni1": 0.99, "Cl3": -0.49}, "moments_muB": {"molecule": 2.0, "Ni1": 1.55, "Cl2": 0.22, "Cl3": 0.22}}]}, "run_times": ["r²SCAN+rVV10 relaxation in our DFT code, with the learned potential PET-MAD choosing the steps, 16 runs (69 to 84 atoms): 149 to 795 s each on 16 vCPUs (AMD EPYC, AMD EPYC 9755, Intel Xeon).", "r²SCAN+rVV10 single point in our DFT code, with a search for lower electronic states, 16 runs (69 to 84 atoms): 85 to 466 s each on 16 vCPUs (AMD EPYC, AMD EPYC 9755, Intel Xeon).", "search for low forms with the learned potential PET-MAD and D3(BJ), 5 runs (69 to 84 atoms): 331 to 1,724 s each on 16 vCPUs (AMD EPYC, Intel Xeon).", "search for low forms with the learned potential PET-MAD and D3(BJ), 3 runs (69 to 72 atoms): 618 to 865 s each on 32 vCPUs (AMD EPYC, Intel Xeon).", "rev-vdW-DF2 single point in our DFT code, with a search for lower electronic states, 5 runs (69 to 84 atoms): 80 to 169 s each on 16 vCPUs (AMD EPYC, AMD EPYC 9755).", "RPBE single point in our DFT code, with a search for lower electronic states, 5 runs (69 to 84 atoms): 42 to 100 s each on 16 vCPUs (AMD EPYC, AMD EPYC 9755, Intel Xeon).", "HSE06-D3(BJ) single point in our DFT code, with a search for lower electronic states, 3 runs (69 to 72 atoms): 21 to 25 s each on one H200.", "ωB97M-V single point in our DFT code, with a search for lower electronic states, 3 runs (69 to 72 atoms): 49 to 63 s each on one H200.", "anneals by molecular dynamics, and relaxations with a learned potential, and not DFT, 4 runs (69 to 84 atoms): 83 to 121 s each on one shared H100.", "HSE06-D3(BJ) single point in our DFT code, with a search for lower electronic states (78 atoms): 20 s on one H100.", "HSE06-D3(BJ) single point in our DFT code, with a search for lower electronic states (84 atoms): 865 s on 16 vCPUs (Intel Xeon).", "ωB97M-V single point in our DFT code, with a search for lower electronic states (84 atoms): 3,774 s on 16 vCPUs (Intel Xeon).", "search for a molecule's low forms with the learned potential OrbMol-v2, 3 runs (3 to 15 atoms): 17 to 94 s each on 8 vCPUs (AMD EPYC).", "r²SCAN+rVV10 relaxation of a molecule in our DFT code, with the learned potential OrbMol-v2 choosing the steps, 6 runs (3 to 15 atoms): 24 to 170 s each on 16 vCPUs (AMD EPYC, Intel Xeon).", "r²SCAN+rVV10 single point of a molecule in our DFT code, with a search for lower electronic states, 4 runs (3 to 15 atoms): 27 to 275 s each on 8 vCPUs (AMD EPYC, Intel Xeon).", "rev-vdW-DF2 single point of a molecule in our DFT code, with a search for lower electronic states, 3 runs (3 to 15 atoms): 45 to 109 s each on 8 vCPUs (AMD EPYC, Intel Xeon).", "RPBE single point of a molecule in our DFT code, with a search for lower electronic states, 3 runs (3 to 15 atoms): 24 to 77 s each on 8 vCPUs (AMD EPYC, Intel Xeon).", "HSE06-D3(BJ) single point of a molecule in our DFT code, with a search for lower electronic states (6 atoms): 21 s on 8 vCPUs (AMD EPYC).", "ωB97M-V single point of a molecule in our DFT code, with a search for lower electronic states (6 atoms): 74 s on 8 vCPUs (AMD EPYC).", "r²SCAN+rVV10 single point of a molecule in our DFT code, with a search for lower electronic states, 2 runs (15 atoms): 111 to 143 s each on 16 vCPUs (AMD EPYC 9755, Intel Xeon).", "HSE06-D3(BJ) single point of a molecule in our DFT code, with a search for lower electronic states (15 atoms): 335 s on 16 vCPUs (AMD EPYC).", "ωB97M-V single point of a molecule in our DFT code, with a search for lower electronic states (15 atoms): 225 s on 16 vCPUs (AMD EPYC).", "HSE06-D3(BJ) single point of a molecule in our DFT code, with a search for lower electronic states (3 atoms): 13 s on one H200.", "ωB97M-V single point of a molecule in our DFT code, with a search for lower electronic states (3 atoms): 22 s on one H200.", "r²SCAN+rVV10 single point of the bulk crystal in our DFT code, with a search for lower electronic states (3 atoms): 4 s on 16 vCPUs (AMD EPYC).", "rev-vdW-DF2 single point of the bulk crystal in our DFT code, with a search for lower electronic states (3 atoms): 5 s on 16 vCPUs (AMD EPYC).", "RPBE single point of the bulk crystal in our DFT code, with a search for lower electronic states (3 atoms): 4 s on 16 vCPUs (AMD EPYC).", "HSE06-D3(BJ) single point of the bulk crystal in our DFT code, with a search for lower electronic states (3 atoms): 46 s on 16 vCPUs (AMD EPYC).", "ωB97M-V single point of the bulk crystal in our DFT code, with a search for lower electronic states (3 atoms): 14 s on one H200."]}